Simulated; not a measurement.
{"formula": "MnGeO4", "space_group": "I4_1md", "property": "Bader charges", "method": {"name": "r²SCAN+U (U = 1.7 eV on Mn), with Bader's analysis of the density", "program": "our DFT code", "known_error": "In our tests on over 100 crystals, our DFT code's and VASP's mean charges of an element differed by 0.01 e in the median, and by about 0.3 e at most, in perchlorates, where our DFT code's match a calculation with all the electrons."}, "notes": ["Sites are numbered by element in the order of the structure's list, and are given only where an element's atoms differ by 0.05 e or more.", "A Bader charge is not an oxidation state: in a salt it's usually smaller, and in an alloy it also counts how the atoms share the space.", "Our own script averages the atoms' charges, and gives any maximum of the density on a bond between two like atoms of a non-metal or metalloid to those atoms.", "The remaining notes are on the crystal's structure and ground state.", "In our tests on oxides, the gap in r²SCAN with a U missed measured ones by 0.5 eV on average, and was about as often too wide as too narrow.", "r²SCAN+U can choose the wrong magnetic order, or give one to a crystal that really has none."], "values": {"mean_charges_e": {"Mn": 2.07, "Ge": 2.59, "O": -1.17}, "charges_of_unlike_sites_e": {"O1": -1.21, "O2": -1.12}, "mean_basin_volumes_Å3": {"Mn": 6.6, "Ge": 6.0, "O": 10.8}}, "structure": {"cell": {"a": 6.217, "c": 5.774}, "sites": [["Mn", "4a", 0, 0, 0], ["Ge", "4a", 0, 0, 0.4986], ["O", "8b", 0, 0.3058, 0.5012], ["O", "8b", 0, 0.3062, 0.9983]], "relaxed_in": "r²SCAN+U (U = 1.7 eV on Mn)", "starting_structure": "a calculated one from the Alexandria database"}, "ground_state": {"method": "r²SCAN+U", "program": "our DFT code", "energy_above_hull_meV_per_atom": 1, "magnetic_order": "antiferromagnetic"}, "run_times": {"this_property": ["Our DFT code, r²SCAN+U single point with Bader charges (24 atoms, 180 k-points, spin-polarised): 39 s on 16 vCPUs (AMD EPYC)."]}}